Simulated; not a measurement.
{"formula": "Zr2V4Ge3C3", "space_group": "C2/c", "property": "plasma frequency and Fermi velocity", "method": {"name": "r²SCAN", "program": "The DFT code and BoltzTraP2 26.3.1", "known_error": "In our tests on 28 metals, its plasma frequencies missed the measured ones by 13% in the median and were mostly too high, most of all in the magnets Fe and FeSn, at 1.7 and 2.6 times the measured."}, "notes": ["BoltzTraP2 interpolated the bands from 3877 irreducible k-points. The sums over the Fermi surface are at 300 K, without spin–orbit coupling. The plasma frequency is Drude's, unscreened. All electrons are taken to have one mean free path λ, which isn't calculated. Correlations that make electrons heavier are left out."], "structure": {"cell": {"a": 9.276, "b": 5.364, "c": 13.069, "beta": 104.17}, "sites": [["Zr", "8f", 0.0429, 0.0802, 0.8916], ["V", "8f", 0.1119, 0.4115, 0.08], ["V", "8f", 0.2245, 0.4213, 0.4198], ["Ge", "4e", 0, 0.5015, 0.25], ["Ge", "8f", 0.2081, 0.1225, 0.2521], ["C", "4c", 0.25, 0.25, 0], ["C", "8f", 0.0863, 0.2585, 0.4997]], "relaxed_in": "r²SCAN", "starting_structure": "a calculated one from the Open Quantum Materials Database"}, "values": {"plasma_frequency_eV": 2.76, "rms_fermi_velocity_1e5_m_per_s": 2.51, "resistivity_times_mean_free_path_1e-16_ohm_m2": 17.9, "lowest_plasma_frequency_eV": 1.73, "highest_plasma_frequency_eV": 3.28, "resistivity_times_mean_free_path_along_best_axis_1e-16_ohm_m2": 13.3, "resistivity_times_mean_free_path_along_worst_axis_1e-16_ohm_m2": 37.0}, "ground_state": {"method": "r²SCAN", "program": "dft", "energy_above_hull_meV_per_atom": 46, "magnetic_order": "none"}, "notes_on_the_results": {"notes": ["The plasma frequency is 3.28 eV along b, 3.01 at 5° from a and 1.73 at 5° from the normal to the ab plane, with a root mean square of 2.76. On their own k-mesh, these sums have 0.61 states per eV and atom at the Fermi level.", "The resistivity times λ is 13.3 × 10⁻¹⁶ Ω m² along b, 15.4 at 4° from a and 37.0 at 4° from the normal to the ab plane, with a harmonic mean of 17.9."]}, "run_times": {"this_property": ["r²SCAN single point with band energies, 14 runs (24 atoms, 160 k-points): from 29 s (bands at 199 k-points) to 2.9 min (bands at 775 k-points) on 16 vCPUs, summing to 21 min.", "BoltzTraP2, band interpolation and Boltzmann transport, 4 runs (24 atoms, 12 bands): from 3 s (70 irreducible k-points) to 9 s (1,357 irreducible k-points) on 4 vCPUs, summing to 19 s.", "BoltzTraP2, band interpolation and Boltzmann transport (24 atoms, 12 bands, 3,877 irreducible k-points): 38 s on 32 vCPUs (AMD EPYC).", "Together these used 5.9 vCPU-hours."]}}